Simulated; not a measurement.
{"formula": "GaP", "space_group": "P4_2/mnm", "property": "dielectric response", "method": {"name": "r²SCAN perturbation theory, at 0 K", "program": "dft", "known_error": "In our tests against measurements, in r²SCAN, electronic permittivities of main-group and closed-shell compounds were typically 4% too high (65 crystals), and static ones under 20 were 4% off (85, mostly measured at room temperature)."}, "notes": ["In our tests on crystals that have gaps under 1.5 eV and no Pb or Bi, the electronic permittivity was up to 40% off.", "The indices and the reflectance, at normal incidence, hold well below the gap and above the vibrations, and the polarisability is by Clausius and Mossotti's relation. A single permittivity is a mean over directions, and the single index and the reflectance follow from the mean electronic permittivity. The principal indices are listed lowest first, and the birefringence is their spread.", "Tensors have x along a and y in the plane of a and b, and a Born tensor is that of the atom at its site's listed position, with a row for each direction of the field.", "The listed frequencies are harmonic, at Γ and transverse, with each degenerate set given once. Stability away from Γ wasn't calculated.", "The remaining notes are on the crystal's structure and ground state.", "The gap in r²SCAN is typically 20 to 30% too narrow, by our tests."], "caution": "Some of these results are doubtful; see the notes after them.", "structure": {"cell": {"a": 6.655, "c": 3.859}, "sites": [["Ga", "4f", 0.1758, 0.1758, 0], ["P", "4g", 0.1832, 0.8168, 0]], "relaxed_in": "r²SCAN", "starting_structure": "a calculated one from the Alexandria database"}, "values": {"static_permittivity": 10.8, "electronic_permittivity": 8.87, "ionic_permittivity": 1.93, "refractive_index": 2.98, "principal_refractive_indices": [2.922, 3.006, 3.006], "birefringence": 0.084, "reflectance_below_the_gap": 0.247, "electronic_polarisability_Å3_per_formula_unit": 7.38, "static_permittivity_tensor": [[11.2, 0, 0], [0, 11.2, 0], [0, 0, 9.92]], "electronic_permittivity_tensor": [[9.04, 0, 0], [0, 9.04, 0], [0, 0, 8.54]], "born_charges_e": [{"site": "Ga", "mean": 2.09, "tensor": [[2.16, 0.48, 0], [0.48, 2.16, 0], [0, 0, 1.95]]}, {"site": "P", "mean": -2.09, "tensor": [[-2.16, 0.3, 0], [0.3, -2.16, 0], [0, 0, -1.95]]}], "infrared_active_frequencies_cm-1": [202, 313, 365, 384], "permittivity_that_each_adds": [0.02, 0.64, 0.81, 0.46], "other_optical_frequencies_cm-1": [32, 76, 110, 125, 145, 246, 277, 335, 364, 369, 388, 399], "highest_polar_longitudinal_frequency_cm-1": 414}, "measured": ["Measured on GaP (zincblende, F-43m): electronic permittivity 9.11 (300 K, derived from refractive index data).", "Measured on GaP (F-43m): electronic permittivity 8.998 (single crystal, 300 K, infrared optical measurement).", "Measured on GaP (F-43m): electronic permittivity 9.07.", "Measured on GaP (zinc blende, F-43m): highest zone-centre phonon 367 cm⁻¹ (Raman spectroscopy).", "Measured on GaP (zinc blende, F-43m): highest zone-centre phonon 367.3 cm⁻¹ (300 K, Raman scattering).", "Measured on GaP (F-43m): highest zone-centre phonon 364.2 cm⁻¹ (far-infrared ellipsometry).", "Measured on GaP (F-43m): refractive index 3.02.", "Measured on GaP (F-43m): refractive index 3.32.", "Measured on GaP (F-43m): refractive index 3.3 (at 650 nm).", "Measured on GaP (cubic, F-43m): static permittivity 11.1.", "Measured on GaP (zincblende, F-43m): static permittivity 11.1 (300 K).", "Measured on GaP (zincblende, F-43m): zone-centre LO phonon 403 cm⁻¹ (Raman).", "Measured on GaP (F-43m): zone-centre LO phonon 403 cm⁻¹ (300 K, Raman)."], "ground_state": {"method": "r²SCAN", "program": "dft", "energy_above_hull_meV_per_atom": 91, "magnetic_order": "none"}, "notes_on_the_results": {"notes": ["The k-mesh may be coarse for the vibrations. It wasn't refined further, since a small error in their forces would change the static permittivity by under 4%.", "Of the 1.93 that the ions add to the mean permittivity, 0.81 comes from the vibration at 365 cm⁻¹ (kinetic energy 83% P and 17% Ga), 0.64 from that at 313 cm⁻¹ (75% P and 25% Ga) and 0.46 from that at 384 cm⁻¹ (69% P and 31% Ga). The polar vibrations' mean frequency, weighted by what each adds and taken over inverse squares, is 349 cm⁻¹.", "The lowest optical vibration's kinetic energy is 68% Ga and 32% P, and the highest one's 80% P and 20% Ga.", "The structure's symmetry forbids piezoelectricity.", "The remaining notes are on the crystal's structure and ground state.", "The crystal lies 91 meV per atom above another structure of this formula, a measured one (COD 9008846) in space group F-43m."]}, "run_times": {"this_property": ["r²SCAN DFPT Γ-point phonons, permittivity and Born charges with their ground state (8 atoms, 80 k-points, 360-point k-mesh for the density and further k-points of its own for the field's response): 25 s on 16 vCPUs (AMD EPYC)."]}}